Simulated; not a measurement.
{"subject": "a clean grain boundary", "material": "MgO (rock salt)", "boundary": "Σ19 (116)[1-10] symmetric tilt boundary", "method": "Plane-wave PAW DFT in our DFT code, at 0 K, without vibrations or spin–orbit coupling. The cell is a periodic bicrystal of 176 atoms, with two equivalent boundaries about 16 Å apart. r²SCAN relaxed its atoms (to 0.01 eV/Å, from a shaken start in place of the program's test for saddles) and its third vector, with the other two held at r²SCAN's bulk lattice. The boundary's energy is the bicrystal's excess over the perfect crystal, on the same k-points in the plane. The work of separation is the energy to part one boundary into two faces in 2 times its repeat (as those in its own had no gap), so it has no plastic work and no larger reconstruction. The faces are as the cut leaves them, and may keep part of the boundary. r²SCAN relaxed the faces on a coarser mesh, and their energy is on one as fine as the bicrystal's. The values in HSE06 and PBEsol are single points on r²SCAN's structures, scaled evenly to each method's own bulk volume. The bicrystal's mesh has 8 k-points (6 in HSE06), a Gaussian smearing of 0.01 eV is extrapolated to none, and the smooth cutoff's middle is 540 eV in r²SCAN, 510 eV in HSE06 and 510 eV in PBEsol. The search for lower electronic states was on for these energies.", "search": "Potentials only proposed the structures. 1,890 trials, many with annealing, varied the grains' slide and the boundary's number of atoms, in one coincidence cell alone, at the crystal's own composition. Most ran on the learned potential NEP89, and the learned potential PET-MAD ranked the best. The first two searches, which were independent, ended on the same energy. r²SCAN relaxed 3 candidates, and this is the lowest that ended soundly, or the simplest within 0.003 J/m² plus 0.7% of it. The cut is the weakest that the potential found among 150 flat and wavy ones, with the two weakest compared in r²SCAN.", "lab_check": "Too few measurements could be compared to pass or fail our energies of oxides' boundaries. The mean error of r²SCAN was 0.83 J/m² for 2 loosely measured polycrystals, MgO and Al₂O₃ (45% of their size). Two or three ordered boundaries stood for each.", "our_tests": "These are of samples from all our crystals. Of 62 boundaries searched again, about three times as long and from other seeds, 4 fell by 3 to 5% in energy and no other by over 1%. In 30, grains 1.7 times as thick changed the energy by 1.3% on average (at most 6.5%), and the excess volume by 0.03 Å (10% of its mean). Relaxing 13 again, with no symmetry and the program's own tolerances and test for saddles, left 12 within 0.5%, while one grain of the other transformed. On six, VASP's r²SCAN was within 3% of our DFT code's in the work of separation, and in the energy within 4%, or 0.003 J/m² for a twin of 0.02.", "doubts": ["Its work of separation is an upper bound, as a larger repeat or a further search may find a weaker cut.", "Some of these results are doubtful; see the notes after them."], "geometry": {"relation": "The upper grain is the lower one turned by 180° about the boundary's normal.", "disorientation_deg": 26.5, "lower_grain's_directions": {"x": "[1-10]", "y": "[33-1]"}, "r²SCAN_lattice_constants_A": [4.204, 4.204, 4.204], "in_series": ["symmetric tilt about [1-10], at 26.5° (the tilt angle, which is 0° on (001))"]}, "boundary_energy_J_m2": {"r²SCAN": 2.28, "HSE06": 2.174, "PBEsol": 2.151}, "work_of_separation_J_m2": {"r²SCAN": 1.17, "HSE06": 1.03, "PBEsol": 1.08}, "agreement": "The methods agree on the sign of the boundary's energy, and span 6% of r²SCAN's value. The methods agree on the sign of the work of separation, and span 12% of r²SCAN's value.", "r²SCAN_plain_faces": {"about": "r²SCAN relaxed the perfect crystal's slab, 14 Å thick or more and in its smallest repeat, at the flat cut on this plane that the potential found weakest. Where the grains' planes differ, it's the mean of their two slabs. Those faces may be polar, and then lie far above the reconstructed ones that a real crystal would have. The work to those faces is the work of that cleaving less the boundary's energy.", "work_of_cleaving_the_perfect_crystal_J_m2": 4.47, "work_of_separation_to_those_faces_J_m2": 2.19}, "r²SCAN_form": {"about": "A bond joins unlike atoms within 2.63 Å, so any between like atoms go uncounted. An atom is disturbed if its nearest shells, of twelve or more atoms, lie, as a root mean square, over a tenth of the shortest bond from their places in either grain. A hole's radius is the distance from its middle to the nearest nucleus. Counts are for one boundary.", "excess_volume_A3_per_A2": 1.16, "repeat_in_coincidence_cells": 1, "repeat's_area_A2": 54.5, "the_boundary's_plane_is": "a glide plane", "disturbed_atoms_per_nm2": 51.4, "net_bonds_missing_per_nm2": 18.4, "bonds_cut_in_separation_per_nm2": 14.7, "shortest_distances_A": {"bicrystal": {"Mg–Mg": 2.78, "Mg–O": 1.82, "O–O": 2.85}, "bulk": {"Mg–Mg": 2.97, "Mg–O": 2.1, "O–O": 2.97}}, "roomiest_hole's_radius_A": {"bicrystal": 2.62, "bulk": 1.82}}, "r²SCAN_sites": {"about": "The 12 most disturbed of the boundary's unlike sites, and then the bulk's.", "columns": ["element", "height_over_the_boundary_A", "in_each_repeat", "bonds", "shortest_bond_A", "mean_bond_A", "voronoi_volume_A3", "bader_charge_e"], "rows": [["Mg", 0.93, 2, 4, 1.82, 1.93, 12.1, 1.71], ["O", 0.89, 2, 4, 1.82, 1.93, 13.0, -1.7], ["Mg", 2.15, 2, 5, 2.03, 2.08, 13.3, 1.74], ["O", 2.09, 2, 5, 2.04, 2.08, 13.9, -1.74], ["O", 1.67, 2, 5, 2.05, 2.1, 12.3, -1.74], ["Mg", 2.52, 2, 5, 2.01, 2.06, 12.3, 1.74], ["Mg", 1.7, 2, 5, 2.06, 2.09, 12.0, 1.74], ["O", 2.53, 2, 5, 2.02, 2.04, 11.8, -1.73], ["Mg", 1.16, 2, 6, 2.05, 2.19, 10.7, 1.75], ["O", 2.68, 2, 6, 1.95, 2.15, 10.0, -1.75], ["Mg", 2.67, 2, 6, 1.93, 2.13, 9.6, 1.75], ["O", 1.15, 2, 6, 1.97, 2.09, 9.2, -1.75], ["Mg", "bulk", null, 6, 2.1, 2.1, 9.3, 1.74], ["O", "bulk", null, 6, 2.1, 2.1, 9.3, -1.74]]}, "band_edges_eV": {"about": "The bicrystal's levels are of its sampled k-points alone, which can miss their extremes by tenths of an eV, and a level within about 0.05 eV of an edge can't be told from it. The grains' edges are the perfect crystal's, aligned by the potentials at the atoms in their middles, and where the grains differ, the edge nearer to midgap is taken, and their offset alone narrows the cell's gap. A level beyond its edge, or a gap wider than the crystal's, comes from that sampling or the thin grains, and means only that no level was found in the gap there.", "r²SCAN": {"gap": 3.17, "the_perfect_crystal's_gap": 5.69, "highest_filled_level_over_the_valence_edge": 0.77, "lowest_empty_level_over_the_conduction_edge": -1.73}, "HSE06": {"gap": 4.17, "the_perfect_crystal's_gap": 6.55, "highest_filled_level_over_the_valence_edge": 0.71, "lowest_empty_level_over_the_conduction_edge": -1.65}, "PBEsol": {"gap": 2.58, "the_perfect_crystal's_gap": 4.62, "highest_filled_level_over_the_valence_edge": 0.72, "lowest_empty_level_over_the_conduction_edge": -1.3}}, "r²SCAN_other_forms": [{"repeat_in_coincidence_cells": 1, "boundary_energy_J_m2": 2.378, "excess_volume_A3_per_A2": 1.08}, {"repeat_in_coincidence_cells": 1, "boundary_energy_J_m2": 2.425, "excess_volume_A3_per_A2": 1.45}], "r²SCAN_structure": {"about": "The relaxed bicrystal, in Cartesian Å. One boundary lies at z = 16.19, and the other at about 0.", "cell": [[2.973, 0.0, 0.0], [0.0, 18.324, 0.0], [0.0, -2.898, 32.331]], "atoms": ["O 1.49 15.61 1.25", "Mg 1.49 6.59 1.29", "Mg 0.00 16.90 1.49", "O 0.00 7.86 1.51", "O 1.49 0.16 1.53", "Mg 1.49 9.38 1.53", "O 0.00 10.70 2.04", "Mg 0.00 1.48 2.07", "O 1.49 2.92 2.46", "Mg 1.49 12.11 2.52", "Mg 0.00 4.24 2.89", "O 0.00 13.44 2.90", "Mg 1.49 14.88 3.04", "O 1.49 5.74 3.05", "O 0.00 16.47 3.52", "Mg 0.00 7.36 3.54", "Mg 1.49 17.83 3.86", "O 1.49 8.70 3.87", "O 0.00 0.97 4.14", "Mg 0.00 10.15 4.15", "Mg 1.49 2.38 4.53", "O 1.49 11.55 4.55", "O 0.00 3.86 4.87", "Mg 0.00 13.03 4.87", "O 1.49 14.48 5.23", "Mg 1.49 5.31 5.23", "O 0.00 6.74 5.51", "Mg 0.00 15.90 5.51", "O 1.49 17.38 5.90", "Mg 1.49 8.23 5.91", "Mg 0.00 0.47 6.24", "O 0.00 9.64 6.25", "O 1.49 1.93 6.56", "Mg 1.49 11.09 6.57", "Mg 0.00 3.37 6.92", "O 0.00 12.54 6.93", "O 1.49 4.82 7.24", "Mg 1.49 13.99 7.25", "Mg 0.00 6.27 7.61", "O 0.00 15.44 7.61", "O 1.49 7.71 7.93", "Mg 1.49 16.88 7.93", "O 0.00 0.00 8.28", "Mg 0.00 9.16 8.28", "Mg 1.49 1.45 8.63", "O 1.49 10.62 8.64", "O 0.00 2.89 8.95", "Mg 0.00 12.06 8.95", "Mg 1.49 4.33 9.31", "O 1.49 13.50 9.32", "O 0.00 5.78 9.63", "Mg 0.00 14.96 9.64", "Mg 1.49 7.23 9.99", "O 1.49 16.40 10.01", "O 0.00 8.68 10.31", "Mg 0.00 -0.47 10.32", "Mg 1.49 10.10 10.65", "O 1.49 0.95 10.66", "Mg 0.00 2.42 11.05", "O 0.00 11.58 11.05", "O 1.49 3.85 11.33", "Mg 1.49 13.02 11.33", "Mg 0.00 5.29 11.69", "O 0.00 14.46 11.70", "O 1.49 6.78 12.01", "Mg 1.49 15.95 12.04", "Mg 0.00 8.17 12.41", "O 0.00 -0.97 12.42", "O 1.49 9.62 12.69", "Mg 1.49 0.50 12.70", "Mg 0.00 10.96 13.02", "O 0.00 1.85 13.04", "O 1.49 12.58 13.51", "Mg 1.49 3.45 13.52", "O 0.00 4.88 13.66", "Mg 0.00 14.08 13.67", "Mg 1.49 6.22 14.04", "O 1.49 15.41 14.10", "Mg 0.00 16.84 14.49", "O 0.00 7.63 14.52", "Mg 1.49 8.94 15.03", "O 1.49 -0.16 15.04", "O 0.00 10.46 15.05", "Mg 0.00 1.42 15.08", "Mg 1.49 11.74 15.27", "O 1.49 2.72 15.31", "O 1.49 11.88 17.08", "Mg 1.49 2.58 17.12", "Mg 0.00 10.58 17.31", "O 0.00 1.30 17.34", "O 1.49 9.00 17.35", "Mg 1.49 -0.22 17.36", "O 0.00 -1.54 17.86", "Mg 0.00 7.68 17.89", "O 1.49 6.24 18.29", "Mg 1.49 15.38 18.35", "Mg 0.00 4.92 18.72", "O 0.00 14.04 18.72", "Mg 1.49 12.61 18.87", "O 1.49 3.42 18.87", "O 0.00 11.01 19.35", "Mg 0.00 1.80 19.37", "Mg 1.49 9.66 19.69", "O 1.49 0.46 19.70", "O 0.00 8.19 19.96", "Mg 0.00 -0.99 19.98", "Mg 1.49 6.78 20.35", "O 1.49 15.94 20.37", "O 0.00 5.30 20.69", "Mg 0.00 14.45 20.70", "O 1.49 13.01 21.05", "Mg 1.49 3.85 21.05", "O 0.00 2.42 21.34", "Mg 0.00 11.58 21.34", "O 1.49 10.10 21.73", "Mg 1.49 0.93 21.73", "Mg 0.00 8.69 22.06", "O 0.00 -0.48 22.07", "O 1.49 7.23 22.38", "Mg 1.49 -1.93 22.40", "Mg 0.00 5.79 22.75", "O 0.00 14.94 22.75", "O 1.49 4.34 23.07", "Mg 1.49 13.49 23.07", "Mg 0.00 2.89 23.43", "O 0.00 12.04 23.43", "O 1.49 1.46 23.75", "Mg 1.49 10.61 23.75", "Mg 0.00 -0.01 24.11", "O 0.00 9.15 24.11", "O 1.49 -1.45 24.45", "Mg 1.49 7.71 24.45", "O 0.00 6.27 24.78", "Mg 0.00 15.43 24.78", "Mg 1.49 4.81 25.14", "O 1.49 13.97 25.14", "O 0.00 3.38 25.46", "Mg 0.00 12.54 25.46", "Mg 1.49 1.93 25.82", "O 1.49 11.09 25.82", "O 0.00 0.48 26.14", "Mg 0.00 9.64 26.15", "Mg 1.49 -0.97 26.50", "O 1.49 8.19 26.51", "O 0.00 15.90 26.82", "Mg 0.00 6.73 26.83", "Mg 1.49 14.50 27.16", "O 1.49 5.32 27.16", "Mg 0.00 3.84 27.55", "O 0.00 13.00 27.55", "O 1.49 2.42 27.84", "Mg 1.49 11.57 27.84", "Mg 0.00 0.97 28.19", "O 0.00 10.13 28.20", "O 1.49 -0.51 28.52", "Mg 1.49 8.64 28.54", "Mg 0.00 -1.91 28.91", "O 0.00 7.24 28.93", "O 1.49 14.97 29.19", "Mg 1.49 5.77 29.21", "Mg 0.00 13.63 29.52", "O 0.00 4.42 29.54", "O 1.49 12.00 30.02", "Mg 1.49 2.82 30.03", "O 0.00 1.38 30.17", "Mg 0.00 10.51 30.18", "Mg 1.49 0.05 30.55", "O 1.49 9.18 30.61", "Mg 0.00 7.75 31.00", "O 0.00 -1.36 31.03", "Mg 1.49 -2.68 31.54", "O 1.49 6.43 31.54", "O 0.00 14.12 31.55", "Mg 0.00 4.84 31.58", "Mg 1.49 12.85 31.77", "O 1.49 3.55 31.81"]}, "notes_on_the_results": {"doubts": ["Its faces are lower in a repeat twice as long, in which polar ones can be neutral, and the work is to those. "]}, "run_times": ["search for the boundary's low forms, on the learned potential NEP89 (in LAMMPS) and the learned potential PET-MAD, 2 runs: 1,227 to 1,765 s each on 16 vCPUs (AMD EPYC).", "r²SCAN relaxation of the bulk, in our DFT code (2 atoms): 5 s on 16 vCPUs (AMD EPYC).", "r²SCAN relaxation of one form of the boundary, with single points of it and of the perfect crystal, in our DFT code, 3 runs (168 to 176 atoms): 126 to 216 s each on 16 vCPUs (AMD EPYC, Intel Xeon).", "r²SCAN single points of the bicrystal and the perfect crystal, in our DFT code (176 atoms): 227 s on 32 vCPUs (Intel Xeon).", "search for the weakest cut, on the learned potential PET-MAD, 2 runs (176 to 352 atoms): 269 to 532 s each on 16 vCPUs (AMD EPYC).", "r²SCAN relaxation and single point of the cleaved cell, in our DFT code (176 atoms): 553 s on 32 vCPUs (AMD EPYC).", "r²SCAN relaxation and single point of the cleaved cell, in our DFT code, 3 runs (84 to 352 atoms): 29 to 64 s each on one H100.", "HSE06 relaxation of the bulk, in our DFT code (2 atoms): 25 s on 16 vCPUs (AMD EPYC).", "HSE06 single points of the bicrystal and the perfect crystal, in our DFT code (176 atoms): 85 s on one H100.", "HSE06 single point of the cleaved cell, in our DFT code (352 atoms): 139 s on one H100.", "PBEsol relaxation of the bulk, in our DFT code (2 atoms): 5 s on 16 vCPUs (AMD EPYC).", "PBEsol single points of the bicrystal and the perfect crystal, in our DFT code (176 atoms): 14 s on one H100.", "PBEsol single point of the cleaved cell, in our DFT code (352 atoms): 18 s on one H100.", "r²SCAN single points of the bicrystal and the perfect crystal, in our DFT code, 2 runs (168 to 176 atoms): 15 to 16 s each on one H100.", "search for the perfect crystal's weakest flat cut, on the learned potential PET-MAD (84 atoms): 27 s on 8 vCPUs (Intel Xeon)."]}